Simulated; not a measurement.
{"formula": "Co2FeGe", "space_group": "P4/mmm", "property": "electric field gradients and quadrupole couplings", "method": {"name": "r²SCAN", "program": "dft", "known_error": "In our tests on 74 crystals, none a known magnet or with a U, 83 quadrupole couplings lay typically 10% from the measured ones, but small ones can be far off, and in four salts with nearly degenerate d orbitals Fe's Mössbauer splittings were mostly 1.6 to 3 times too large."}, "notes": ["The gradients are for atoms at rest. Vzz is the tensor's principal value of largest size. A coupling is the size of eQVzz/h, for the isotope's tabulated quadrupole moment Q (Stone, IAEA, INDC(NDS)-0833, 2021).", "The gradients are those of the magnetic state, whose order, uneven filling of the orbitals or slight distortion can give a site a gradient or an asymmetry that the structure's symmetry forbids. Where it makes a site's atoms differ, the largest is given. An NQR line leaves out the hyperfine field of that order, which would split it.", "The remaining notes are on the crystal's structure and ground state.", "r²SCAN puts the magnetic metals Cr, Fe and Co too low in energy beside many of their compounds, so one that has been made can seem unstable, most of all where that element is among its competing phases.", "r²SCAN can give a metal moments that are too large, or that the real one lacks, and can choose the wrong order."], "caution": "Some of these results are doubtful; see the notes after them.", "structure": {"cell": {"a": 2.912, "c": 5.563}, "sites": [["Co", "2g", 0, 0, 0.2454], ["Fe", "1c", 0.5, 0.5, 0], ["Ge", "1d", 0.5, 0.5, 0.5]], "relaxed_in": "r²SCAN", "starting_structure": "a calculated one from the Open Quantum Materials Database"}, "values": {"sites": {"Co": {"Vzz_1e21_V_per_m2": -4.05, "asymmetry": 0.0, "Vzz_axis": "along c (towards a neighbouring Co)", "isotope": "59Co", "quadrupole_coupling_size_MHz": 41.1, "highest_NQR_line_MHz": 8.81}, "Fe": {"Vzz_1e21_V_per_m2": 2.88, "asymmetry": 0.0}, "Ge": {"Vzz_1e21_V_per_m2": -5.2, "asymmetry": 0.0, "isotope": "73Ge", "quadrupole_coupling_size_MHz": 24.6, "highest_NQR_line_MHz": 4.1}}}, "ground_state": {"method": "r²SCAN", "program": "dft", "energy_above_hull_meV_per_atom": 115, "magnetic_order": "ferromagnetic"}, "notes_on_the_results": {"notes": ["By Löwdin's projections, Co's d orbitals hold 7.89 electrons, and dxy + dx²−y² − (dxz + dyz)/2 − dz² is −0.11, with z along the axis of Vzz. These counts move charge from anions to cations, so they compare only between sites with like neighbours, and to about 0.03 electron. A positive imbalance makes Vzz more positive, but uneven p orbitals, which aren't counted, often outweigh it.", "At Fe and Ge, a coarser mesh of k-points may change the gradient by up to a quarter, or by 0.04 × 10²¹ V/m² where it is small.", "The remaining notes are on the crystal's structure and ground state.", "The crystal lies 115 meV per atom above another structure of this formula, one from the Materials Project in space group Fm-3m."]}, "run_times": {"this_property": ["r²SCAN single point with electric field gradients, 2 runs (4 atoms, spin-polarised): 21 s (7,840 k-points) and 1.9 min (20,412 k-points) on 16 vCPUs.", "r²SCAN single point (4 atoms, 4,536 k-points, spin-polarised): 49 s on 4 vCPUs (AMD EPYC).", "Together these used 39 vCPU-minutes."]}}